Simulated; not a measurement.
{"formula": "ScTe5", "space_group": "Cmcm", "property": "orbital make-up of the electronic states", "method": {"name": "r²SCAN+rVV10, with Löwdin's projections of the states", "program": "our DFT code", "known_error": "In our tests on 61 crystals, our DFT code and VASP agreed within 0.05 eV on a centre and 1 point on a share nine times in ten, but another choice of orbitals often changes a share by 10 to 60% of itself, and typically moves a centre by 0.1 eV, or by 0.3 for an early metal's d and 0.7 for a metal's p."}, "notes": ["Our DFT code projects the states on free atoms' orbitals, made orthogonal by Löwdin's method, and our own script averages over energy, so counts and shares are approximate.", "A shell's centre is the mean energy of the middle 80% of its filled states, over all its element's atoms, and its marks are the means around their 10% and 90% points. Its count includes its share of the bonds, so a formally empty shell has one too.", "Energies are from the Fermi level, and states are counted down to −17 eV. A shell may have gaps between its marks, so its centre is a mean and needn't be a level. Weight in a distant band can pull a mark far out, and the centre too.", "Densities of states are of both spins, and are converged to about 5%, except beside narrow peaks and in dips. Those at the Fermi level are averaged over about 0.1 eV, so beside a steep edge they take in its tail.", "The rest of the states lies in shells that aren't named, such as most elements' outer s, or in no orbital, as between the atoms. Most metals' empty p shells aren't projected on, so their neighbours' counts and shares take in part of that weight.", "The d shell of Sc is wide enough to take in part of the neighbours' states, so its weight in the filled states and at the Fermi level can be too high.", "These states are calculated without spin–orbit coupling, which would split Te 5p."], "values": {"filled_shells": {"Sc 3d": {"electrons_per_atom": 1.9, "centre_eV": -1.87, "lower_mark_eV": null, "upper_mark_eV": -0.5}, "Te 5s": {"electrons_per_atom": 1.9, "centre_eV": -10.98, "lower_mark_eV": -12.8, "upper_mark_eV": -7.1}, "Te 5p": {"electrons_per_atom": 4.2, "centre_eV": -2.59, "lower_mark_eV": -5.5, "upper_mark_eV": -0.7}}, "states_at_the_fermi_level_per_eV_per_atom": 0.26, "mean_states_per_eV_per_atom_in_ranges_from_the_fermi_level": {"−1.5 to 0 eV": 0.81, "−0.3 to 0 eV": 0.32, "0 to 0.3 eV": 0.24, "0 to 1.5 eV": 0.25}, "shares_at_the_fermi_level_percent": {"Te 5p": 82, "Sc 3d": 13, "Te 5s": 3, "the rest": 2}, "states_at_the_fermi_level_per_eV_per_atom_of_its_element": {"Sc 3d": 0.2, "Te 5s": 0.009, "Te 5p": 0.25}}, "structure": {"cell": {"a": 3.853, "b": 15.277, "c": 13.679}, "sites": [["Sc", "4c", 0, 0.1838, 0.25], ["Te", "4c", 0, 0.8321, 0.25], ["Te", "8f", 0, 0.29, 0.067], ["Te", "8f", 0, 0.4378, 0.6508]], "relaxed_in": "r²SCAN+rVV10", "starting_structure": "a calculated one from the Alexandria database"}, "ground_state": {"method": "r²SCAN+rVV10", "program": "our DFT code", "energy_above_hull_meV_per_atom": 60, "magnetic_order": "none"}, "notes_on_the_results": {"notes": ["Part of Sc 3d lies far down, among the s bands, which pull its lower mark down to −7.5 eV, so that isn't given as a value.", "Within 1.5 eV of the Fermi level the density of states, per eV and atom and averaged over about 0.1 eV, is highest (1.11) at −1.35 eV. Within 1.5 eV of the Fermi level it is lowest (0.16) at +0.80 eV."]}, "run_times": {"this_property": ["Our DFT code, r²SCAN+rVV10 single point with density of states (12 atoms, 300 k-points, 1,620-point k-mesh for the density of states): 94 s on 16 vCPUs (AMD EPYC)."]}}